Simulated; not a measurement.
{"formula": "Cu2Al2SeS3", "space_group": "C2", "property": "piezoelectric response", "method": {"name": "r²SCAN, from the Berry phases and stresses of strained cells, the Born charges and the vibrations at Γ, at 0 K", "program": "dft", "known_error": "In our tests of r²SCAN on three crystals like wurtzite, d₃₃ was 2 to 20% from the measured one, and a soft crystal's coefficients, or those whose electrons' and atoms' parts largely cancel, can be much further off."}, "notes": ["The coefficients are the independent ones of one domain, in Voigt's notation, with x along a and y in the plane of a and b. e is for a held strain, and d for a free crystal.", "The remaining notes are on the crystal's structure and ground state.", "r²SCAN puts Cu's and Ag's filled d levels too high, so such a compound's gap is typically 0.6 to 1.1 eV too narrow, and can close."], "caution": "Some of these results are doubtful; see the notes after them.", "values": {"largest_longitudinal_e_C_per_m2": 0.16, "largest_longitudinal_d_pC_per_N": 1.5, "largest_shear_d_pC_per_N": 2.5, "size_of_hydrostatic_d_pC_per_N": 0.4, "largest_longitudinal_g_mV_m_per_N": 20.9, "largest_thickness_coupling_k2_percent": 0.2, "largest_shear_thickness_coupling_k2_percent": 0.4, "largest_clamped_film_e31f_C_per_m2": 0.12, "largest_harvesting_figure_GPa": 0.2, "e_C_per_m2": {"e14": -0.03, "e16": 0.08, "e21": 0.08, "e22": -0.05, "e23": -0.13, "e25": -0.06, "e34": -0.11, "e36": -0.06}, "d_pC_per_N": {"d14": -0.7, "d16": 1.6, "d21": 1.2, "d22": -0.5, "d23": -1.2, "d25": -0.7, "d34": -2.3, "d36": -1.2}, "elastic_constants_GPa": {"C11": 134, "C12": 69.6, "C13": 51.7, "C22": 114, "C23": 67.0, "C33": 132, "C44": 48.4, "C55": 32.3, "C66": 50.4, "C15": -12.3, "C25": 1.3, "C35": 14.8, "C46": -0.3}}, "structure": {"cell": {"a": 11.871, "b": 5.365, "c": 5.37, "beta": 116.58}, "sites": [["Cu", "4c", 0.1321, 0, 0.8675], ["Al", "4c", 0.1274, 0.5206, 0.3838], ["Se", "2a", 0, 0.2625, 0], ["S", "2b", 0, 0.7577, 0.5], ["S", "4c", 0.2501, 0.2653, 0.7412]], "relaxed_in": "r²SCAN", "starting_structure": "a calculated one from the Open Quantum Materials Database"}, "ground_state": {"method": "r²SCAN", "program": "dft", "energy_above_hull_meV_per_atom": 5, "magnetic_order": "none"}, "notes_on_the_results": {"notes": ["The longitudinal e is largest in size along (x, y, z) = (0.18, 0.62, 0.77), at −0.16 C/m². Of that, +0.60 comes from the electrons with the atoms held, and −0.76 from the atoms' shifts.", "A plate's most nearly longitudinal thickness vibration has a coupling k² of up to 0.2%, with the plate's normal along (x, y, z) = (0.15, 0.63, 0.76). Along it, the static permittivity with the cell held is 8.2, and the stiffness against stretching is 148 GPa. A shear thickness vibration's k² is up to 0.4%, with the normal along (x, y, z) = (0.22, 0.00, 0.98).", "In a film that its substrate holds in the plane, the transverse coefficient e₃₁,f, which is the charge on its faces for a stretch in the plane, is up to 0.12 C/m² in size, with the film's normal along b. The harvesting figure e₃₁,f²/ε is up to 0.2 GPa, with the normal along b, where the film's relative permittivity is 8.1.", "In size, the largest longitudinal d is 1.5 pC/N, along (x, y, z) = (0.15, 0.62, 0.77). The largest voltage coefficient g of a plate with electrodes on its faces, which is d over the free crystal's permittivity, both along its normal, is 20.9 mV m/N, along (x, y, z) = (0.15, 0.62, 0.77). The largest shear coefficient of any cut is 2.5 pC/N in size, with the field along b, and the shear in the plane normal to the field. The hydrostatic coefficient, which is the polarisation that an equal pressure on all sides gives, is 0.4 pC/N in size. For a field along the polar axis, in whichever sense gives the larger result, the least of the three principal strain coefficients is −1.2 pC/N.", "The electrons' and the atoms' parts largely cancel, so e and the figures that follow from it are rough."]}, "run_times": {"this_property": ["r²SCAN DFPT Γ-point phonons, permittivity and Born charges with their ground state (8 atoms, 96 k-points, 192-point k-mesh for the field's response in a reduced basis): 3.0 min on 16 vCPUs (AMD EPYC).", "r²SCAN single point with Berry-phase polarisation, 9 runs (8 atoms, 5×5×5 k-mesh): 15 to 24 s each on 4 vCPUs (AMD EPYC), summing to 2.9 min.", "Together these used 60 vCPU-minutes."]}}